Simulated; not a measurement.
{"formula": "Zr4PdAl", "space_group": "I422", "property": "orbital make-up of the electronic states", "method": {"name": "r²SCAN, with Löwdin's projections of the states", "program": "our DFT code", "known_error": "In our tests on 61 crystals, our DFT code and VASP agreed within 0.05 eV on a centre and 1 point on a share nine times in ten, but another choice of orbitals often changes a share by 10 to 60% of itself, and typically moves a centre by 0.1 eV, or by 0.3 for an early metal's d and 0.7 for a metal's p."}, "notes": ["Our DFT code projects the states on free atoms' orbitals, made orthogonal by Löwdin's method, and our own script averages over energy, so counts and shares are approximate.", "A shell's centre is the mean energy of the middle 80% of its filled states, over all its element's atoms, and its marks are the means around their 10% and 90% points. Its count includes its share of the bonds, so a formally empty shell has one too.", "Energies are from the Fermi level, and states are counted down to −12 eV, or −17 for Zr 4d and Al 3p. A shell may have gaps between its marks, so its centre is a mean and needn't be a level. Weight in a distant band can pull a mark far out, and the centre too.", "Densities of states are of both spins, and are converged to about 5%, except beside narrow peaks and in dips. Those at the Fermi level are averaged over about 0.1 eV, so beside a steep edge they take in its tail.", "The rest of the states lies in shells that aren't named, such as most elements' outer s, or in no orbital, as between the atoms. Most metals' empty p shells aren't projected on, so their neighbours' counts and shares take in part of that weight."], "values": {"filled_shells": {"Zr 4d": {"electrons_per_atom": 3.0, "centre_eV": -1.3, "lower_mark_eV": -3.8, "upper_mark_eV": -0.3}, "Pd 4d": {"electrons_per_atom": 9.2, "centre_eV": -4.03, "lower_mark_eV": -4.5, "upper_mark_eV": -2.7}, "Al 3p": {"electrons_per_atom": 2.5, "centre_eV": -2.18, "lower_mark_eV": -4.4, "upper_mark_eV": -0.4}}, "states_at_the_fermi_level_per_eV_per_atom": 1.05, "mean_states_per_eV_per_atom_in_ranges_from_the_fermi_level": {"−1.5 to 0 eV": 1.19, "−0.3 to 0 eV": 0.98, "0 to 0.3 eV": 1.04, "0 to 1.5 eV": 0.87}, "shares_at_the_fermi_level_percent": {"Zr 4d": 79, "Al 3p": 6, "Pd 4d": 4, "the rest": 11}, "states_at_the_fermi_level_per_eV_per_atom_of_its_element": {"Zr 4d": 1.24, "Pd 4d": 0.26, "Al 3p": 0.35}}, "structure": {"cell": {"a": 6.872, "c": 5.205}, "sites": [["Zr", "8j", 0.3459, 0.8459, 0.25], ["Pd", "2a", 0, 0, 0], ["Al", "2b", 0, 0, 0.5]], "relaxed_in": "r²SCAN", "starting_structure": "a calculated one from the Alexandria database"}, "ground_state": {"method": "r²SCAN", "program": "our DFT code", "energy_above_hull_meV_per_atom": 37, "magnetic_order": "none"}, "notes_on_the_results": {"notes": ["Within 1.5 eV of the Fermi level the density of states, per eV and atom and averaged over about 0.1 eV, is highest (1.69) at −0.70 eV. It stays above half of that from −1.33 to +0.42 eV. Within 1.5 eV of the Fermi level it is lowest (0.50) at the lower end of that range."]}, "run_times": {"this_property": ["Our DFT code, r²SCAN single point with density of states (6 atoms, 9×9×9 k-mesh, 16×16×16 k-mesh for the density of states): 22 s on 16 vCPUs (AMD EPYC)."]}}